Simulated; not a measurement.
{"material": "amorphous Ge₄₀Se₃₈Te₂₂", "nominal_atomic_percent": {"Ge": 40.0, "Se": 38.0, "Te": 22.0}, "how_its_cells_were_made": "A learned potential (a NEP) cooled 6 melts of about 100 atoms (starting temperature 1200 K) at 0.7 K/ps, under 0.3 GPa, and another, PET-MAD, annealed them. VASP, in r²SCAN+rVV10 without spin, then relaxed each glass's atoms and volume at 0 K. The melts were cooled under a load, which was chosen to bring six trial glasses near their measured densities. So fast a quench leaves more disorder than a real glass has, and the composition may really crystallise or unmix.", "cell": "Number 5 of 6. One cell's values scatter about the glass's.", "atoms_in_the_cell": {"Ge": 40, "Se": 38, "Te": 22}, "structure": {"method": "A learned potential's quench, last relaxed in r²SCAN+rVV10 by our DFT code.", "cubic_cell_side_angstrom": 14.507, "positions_angstrom": {"Ge": [[0.66, 12.43, 2.85], [6.9, 1.21, 10.55], [5.27, 3.69, 8.68], [6.66, 8.64, 7.36], [12.27, 6.3, 4.04], [12.47, 4.19, 0.78], [2.98, 8.27, 14.01], [6.15, 12.28, 5.39], [7.41, 12.61, 12.73], [9.75, 11.59, 5.42], [5.26, 6.62, 4.57], [14.44, 10.15, 0.24], [10.34, 8.42, 9.63], [13.54, 7.11, 8.33], [5.15, 7.08, 2.18], [11.19, 7.63, 0.77], [0.51, 0.3, 10.3], [6.97, 6.37, 10.93], [12.24, 2.72, 9.73], [1.47, 8.85, 10.93], [14.04, 0.88, 0.63], [5.59, 4.19, 4.86], [6.22, 1.88, 12.87], [2.57, 1.8, 13.28], [11.61, 3.25, 6.02], [3.5, 10.24, 2.54], [11.42, 14.2, 5.84], [5.3, 3.95, 1.11], [6.01, 10.22, 10.65], [1.8, 12.26, 5.18], [13.41, 12.34, 8.12], [10.31, 0.8, 13.2], [8.48, 8.81, 12.69], [3.81, 0.92, 4.55], [2.66, 0.69, 2.23], [7.51, 1.49, 7.18], [4.45, 7.78, 8.06], [14.23, 3.53, 8.51], [13.09, 10.08, 4.83], [10.97, 10.97, 13.46]], "Se": [[8.1, 7.41, 8.81], [1.37, 2.8, 0.61], [1.86, 6.94, 12.24], [3.47, 3.2, 5.27], [6.93, 2.95, 3.38], [10.5, 5.1, 5.0], [9.58, 13.3, 7.11], [0.38, 10.87, 6.59], [7.19, 7.87, 5.19], [6.92, 4.08, 6.82], [5.14, 12.12, 11.84], [11.89, 2.01, 1.36], [13.89, 9.05, 9.7], [11.47, 12.58, 4.07], [11.11, 8.16, 3.09], [1.55, 2.11, 9.11], [6.17, 8.27, 12.6], [0.68, 5.6, 9.16], [9.37, 9.29, 0.4], [12.68, 0.54, 10.58], [1.56, 14.37, 12.39], [5.63, 0.52, 8.64], [9.84, 7.13, 11.8], [6.99, 5.83, 1.43], [5.48, 9.37, 1.58], [13.79, 5.22, 2.53], [10.81, 1.58, 4.57], [4.53, 0.84, 14.25], [13.53, 14.44, 6.77], [0.34, 0.4, 3.1], [10.42, 5.38, 0.47], [7.89, 11.27, 4.0], [1.08, 12.79, 9.29], [13.95, 3.62, 6.15], [4.69, 6.11, 9.73], [10.59, 2.56, 8.05], [11.36, 6.36, 8.55], [8.69, 10.81, 11.43]], "Te": [[11.28, 4.09, 11.69], [13.19, 8.03, 13.71], [14.06, 7.47, 5.63], [3.15, 3.48, 11.4], [10.92, 9.5, 6.4], [3.13, 5.77, 1.23], [3.94, 10.55, 5.11], [3.13, 6.86, 6.05], [8.93, 14.18, 10.95], [1.42, 8.7, 2.1], [7.77, 3.52, 9.92], [3.05, 12.54, 1.38], [6.71, 11.21, 7.8], [6.49, 0.57, 4.58], [2.79, 14.2, 6.63], [8.21, 2.0, 14.47], [3.32, 9.81, 9.28], [5.37, 4.38, 12.85], [13.78, 4.01, 13.0], [12.63, 12.12, 0.75], [9.79, 13.06, 0.28], [1.65, 10.73, 12.71]]}}, "density": {"method": "The volume that VASP's r²SCAN+rVV10 gave after the learned potential's quench.", "known_error": "It was about 4% under the measured density in 32 chalcogenide glasses and films.", "g_per_cm3": 4.74}, "thermal_conductivity": {"method": "Calculated by the harmonic theory of Allen and Feldman, in r²SCAN+rVV10 without spin, by our plane-wave PAW DFT code. That relaxed the cell's atoms again at its volume, to 0.003 eV/Å, and found its force constants by perturbation theory, at 300 eV and Γ. They were interpolated to 4×4×4 wavevectors, with the long-ranged forces of the Born charges. A mode's diffusivity sums its couplings to the others by the heat flux, and we gave that sum's delta function a Gaussian's standard deviation of 0.37 meV, which is four spacings of the lower half of the modes. The modes have Bose–Einstein statistics, and the structure is frozen at every temperature. Anharmonicity, the long free paths of sound waves, any electrons' heat and a film's interfaces are left out.", "known_error": "It usually reads low, and it failed its check on changes. For about 35 chalcogenide glasses and films at room temperature, it gave a median of about 0.75 of the measured value, and 0.6 to 1.15 for eight in ten. Most bulk selenides read about 0.7, as did Ge₂Sb₂Te₅, the best-measured film, while one laboratory's films and two Te-rich glasses mostly read high. It followed the changes among bulk Ge–Ga–Se glasses, but among like tellurides it did worse than assuming none. Other temperatures are unchecked, and many such glasses soften or crystallise below 600 K.", "at_300_k_w_per_m_k": 0.161, "along_x_y_and_z_at_300_k_w_per_m_k": [0.136, 0.178, 0.171], "by_temperature_w_per_m_k": {"100 K": 0.147, "150 K": 0.155, "200 K": 0.159, "250 K": 0.16, "300 K": 0.161, "400 K": 0.162, "500 K": 0.163, "600 K": 0.163}}, "dielectric_response": {"method": "Perturbation theory in r²SCAN+rVV10 by our DFT code, on one shifted k-point, with the ions' part from the harmonic modes at Γ. One soft mode can dominate that part in a cell.", "known_error": "These weren't checked against measurements, and defect levels in a quenched cell's gap can inflate them. In 99 chalcogenide cells the electronic constant was a median 6% above that of a method in VASP, and the static one 9%. In this cell, the program warned that the k-points may be too few for this response.", "electronic_dielectric_constant": 10.5, "static_dielectric_constant": 20.6, "mean_born_charges_e": {"Ge": 2.23, "Se": -1.74, "Te": -1.05}}, "run_times": ["r²SCAN+rVV10 relaxation, perturbation theory with a field and Allen–Feldman sums in our DFT code (100 atoms): 1,272 s on 16 vCPUs (AMD EPYC)."]}